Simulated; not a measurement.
{"formula": "Zr5InSn3", "space_group": "P6_3/mcm", "property": "optical response and colour of a metal", "method": {"name": "r²SCAN", "program": "dft", "known_error": "In our tests on 21 metals, its reflectance near 633 nm missed the measured one by 4 percentage points in the median, but by 19 to 28 in copper, TiN and AuAl₂, and in an earlier test by 38 in VN."}, "notes": ["The spectrum is that of independent particles, without local fields or spin–orbit coupling. The free electrons' damping isn't calculated, but taken as 0.1 eV. The transitions between bands are smeared by 0.1 eV, and their lifetimes, which would smooth peaks and dips, are left out.", "A reflectance is a flat surface's at normal incidence, and the colour is that of its mirror reflection in daylight. They and ε are means over polarisations. The film is free-standing and has that mean ε, and the sunlight is AM1.5G. The sphere is far smaller than the wavelength, and a value for a range is a mean over photon energy.", "The lowest plasmon is taken as the first energy at which ε₁ rises through zero with an ε₂ under 2, or under 5 if that zero is sharp. The strongest peak of energy loss can lie far higher. Over 8 eV ε₁ often grazes zero, so the plasmon can be many eV wide, and another zero could have counted. Its energy hasn't been tested against measurement."], "values": {"unscreened_plasma_energy_of_free_electrons_eV": 2.66, "least_unscreened_plasma_energy_over_polarisations_eV": 1.94, "polarisation_of_plasmon_and_onset": "along c", "lowest_plasmon_eV": 15.71, "interband_onset_eV": null, "reflectance_percent": {"450 nm": 45, "550 nm": 48, "633 nm": 52, "650 nm": 53}, "permittivity_at_633_nm": {"ε1": 3.3, "ε2": 20}, "interband_ε2": {"0.5 eV": 55, "0.75 eV": 30, "1 eV": 25, "1.25 eV": 20, "1.5 eV": 22, "2 eV": 20, "3 eV": 14, "5 eV": 11}, "colour_CIELAB": {"L*": 75, "a*": 2, "b*": 4, "C*": 4}, "sunlight_absorbed_by_an_opaque_piece_percent": 48, "daylight_through_a_10_nm_film_percent": 26, "width_of_hyperbolic_range_eV": 0.0, "absorption_of_a_small_sphere_in_water_um2_per_um3": {"400 to 700 nm": 14, "700 to 1350 nm": 5.2}, "mean_interband_ε2_from_800_to_2500_nm": 27}, "structure": {"cell": {"a": 8.799, "c": 5.961}, "sites": [["Zr", "4d", "1/3", "2/3", 0], ["Zr", "6g", 0.2808, 0, 0.25], ["In", "2b", 0, 0, 0], ["Sn", "6g", 0.6169, 0, 0.25]], "relaxed_in": "r²SCAN", "starting_structure": "a guess, made by putting other elements into another crystal's structure, and relaxing or resizing it with learned potentials"}, "ground_state": {"method": "r²SCAN", "program": "dft", "energy_above_hull_meV_per_atom": 0, "magnetic_order": "none"}, "notes_on_the_results": {"notes": ["The free electrons' plasma energy is 2.66 eV (1.9 across c and 3.7 along c). The plasmon is given for light polarised along c, where the crystal conducts best. That polarisation's ε₁ first rises through zero at 2.05 eV, but with an ε₂ of 12 that is too damped to count as a plasmon. The lowest zero that is sharp, or has little loss, is the plasmon at 15.71 eV.", "Up to 8 eV, the mean ε₂ of the transitions between bands has a local peak of 13 at 4.4 eV. For light polarised along c, the ε₂ of the transitions between bands is already over 1 at 0.3 eV, the lowest energy that is looked at, so no onset is given. A clear window, in which it stays under 1 just above the plasmon, is looked for only where the plasmon lies under 5 eV.", "At 633 nm, by axis, ε is 5.9 + 24i across c and −1.8 + 14i along c. Depending on the polarisation, it reflects 53% across c and 50% along c, a contrast of 3 points.", "The absorption of a small sphere of it in water has no strong, clear peak between 0.5 and 5 eV, but rises to 47 μm² per μm³ by 5 eV. The sphere's plasmon needs ε₁ near −3.5 and a small ε₂.", "From 0.71 eV to 2.05 eV, ε₁ is negative for one polarisation and positive for another, and that is the widest of several such stretches. But to count as hyperbolic it has to be larger in size than ε₂ in both, and no such range is 0.05 eV wide. Within that stretch it comes nearest at 1.04 eV, where ε is 7.7 + 22i across c and −9.7 + 28i along c."]}, "run_times": {"this_property": ["r²SCAN single point with independent-particle optics (18 atoms, 200 k-points, 281 bands, k·p interpolation between the k-points): 3.1 min on 4 vCPUs (AMD EPYC)."]}}